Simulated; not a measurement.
{"formula": "LiBiF4", "space_group": "I4_1/a", "property": "lattice thermal conductivity", "of": {"temperature_K": 300}, "method": {"name": "the phonons' Boltzmann equation with three-phonon, four-phonon and isotope scattering, and wave-like tunnelling between branches, on forces from r²SCAN", "program": "The DFT code, phono3py 4.13 and FourPhonon 1.3, with our own scripts for the force constants", "known_error": "In our test of r²SCAN near 300 K on 7 crystals with such strongly damped phonons, it was typically a factor of 1.4 from the measured value, and mostly too low."}, "notes": ["The conductivity is a mean over directions, for the perfect lattice as it is at 0 K, whether or not that survives to this temperature.", "The force constants were fitted to the forces in 118 randomly displaced supercells, with Born charges found by perturbation theory with r²SCAN.", "The strongest bonds set the cubic forces' share, which says little of a loosely held atom.", "The carriers' medians are weighted by the heat that each mode carries, and that of the free path needn't be the product of the other two. These medians follow whichever modes still carry the heat, so more scattering can raise them.", "Branches are counted from the lowest at each wavevector.", "The phonons' mesh has 810 wavevectors, and a listed mode's share of the heat is that of all its equivalent wavevectors together. The modes nearest Γ also stand for the longer waves that the mesh misses, so their shares, and those of the lowest frequencies, depend on the mesh.", "Tunnelling between branches is in the conductivity, and is left out of the shares of the heat and of the medians.", "The grains' walls are taken to scatter every phonon. The values by axis within one grain have the bulk crystal's tunnelling.", "Wavevectors q are in the reciprocal axes of the conventional cell.", "The vibrations are calculated without spin–orbit coupling, which can shift them with such heavy atoms.", "The remaining notes are on the crystal's structure and ground state.", "Without spin–orbit coupling, the gap in r²SCAN of a compound of Pb, Bi or Po can be far wider than the real one, as it is in PbTe and Bi₂Te₃.", "With spin–orbit coupling a gap in r²SCAN is usually too narrow, so it needn't be nearer the real one than the gap without."], "caution": "Some of these results are doubtful; see the notes after them.", "structure": {"origin_choice": 2, "cell": {"a": 5.264, "c": 11.239}, "sites": [["Li", "4a", 0, 0.25, 0.125], ["Bi", "4b", 0, 0.25, 0.625], ["F", "16f", 0.158, 0.0243, 0.795]], "relaxed_in": "r²SCAN", "starting_structure": "a measured one from the Crystallography Open Database"}, "values": {"conductivity_W_per_m_K": 2.1, "conductivity_by_axis_W_per_m_K": {"a": 2.0, "b": 2.0, "c": 2.3}, "isotopically_pure_conductivity_W_per_m_K": 2.1, "conductivity_in_100_nm_grains_W_per_m_K": 1.7, "conductivity_by_axis_within_one_100_nm_grain_W_per_m_K": {"a": 1.6, "b": 1.6, "c": 1.9}, "frequency_below_which_heat_is_carried_in_100_nm_grains_cm-1": {"50%": 43, "90%": 258}, "percent_of_heat_by_the_lowest_three_branches_in_100_nm_grains": 67, "lattice_thermal_diffusivity_mm2_per_s": 0.76, "isochoric_heat_capacity_MJ_per_m3_K": 2.79, "heat_carriers": {"median_free_path_nm": 22, "median_speed_km_per_s": 2.0, "median_lifetime_ps": 8.9, "percent_of_heat_capacity_that_carries_half_the_heat": 0.48}, "frequency_below_which_heat_is_carried_cm-1": {"50%": 34, "90%": 191}, "percent_of_heat_by_frequency_cm-1": {"0 to 50": 69, "50 to 100": 12, "100 to 150": 7, "150 to 200": 4, "200 to 250": 2, "250 to 300": 2, "300 to 350": 2, "over 350": 4}, "percent_of_heat_by_branch": {"1": 33, "2": 24, "3": 19, "4": 2, "5": 2, "6": 2, "7 to 36": 18}, "modes_that_carry_the_most_heat": [{"branch": 1, "at": "q = (1/9, 0, 0)", "equivalent_wavevectors": 4, "frequency_cm-1": 13, "speed_km_per_s": 2.4, "lifetime_ps": 80, "percent_of_heat": 7.8}, {"branch": 2, "at": "q = (1/9, 0, 0)", "equivalent_wavevectors": 4, "frequency_cm-1": 16, "speed_km_per_s": 2.2, "lifetime_ps": 58, "percent_of_heat": 4.6}, {"branch": 3, "at": "q = (1/9, 0, 0)", "equivalent_wavevectors": 4, "frequency_cm-1": 28, "speed_km_per_s": 3.9, "lifetime_ps": 16, "percent_of_heat": 4.0}, {"branch": 3, "at": "q = (1/9, 0, 1/5)", "equivalent_wavevectors": 8, "frequency_cm-1": 39, "speed_km_per_s": 4.0, "lifetime_ps": 8.6, "percent_of_heat": 3.6}, {"branch": 1, "at": "q = (1/9, 0, 1/5)", "equivalent_wavevectors": 8, "frequency_cm-1": 17, "speed_km_per_s": 1.9, "lifetime_ps": 36, "percent_of_heat": 3.4}, {"branch": 2, "at": "q = (1/9, 0, 1/5)", "equivalent_wavevectors": 8, "frequency_cm-1": 20, "speed_km_per_s": 2.0, "lifetime_ps": 28, "percent_of_heat": 3.1}, {"branch": 1, "at": "q = (1/9, 1/9, 0)", "equivalent_wavevectors": 4, "frequency_cm-1": 18, "speed_km_per_s": 2.4, "lifetime_ps": 36, "percent_of_heat": 2.8}, {"branch": 2, "at": "q = (0, 0, 1/5)", "equivalent_wavevectors": 2, "frequency_cm-1": 13, "speed_km_per_s": 2.2, "lifetime_ps": 87, "percent_of_heat": 2.8}], "heat_capacity_weighted_anharmonic_linewidth_percent_of_frequency": 6.5, "cubic_forces_at_classical_thermal_displacements_percent_of_harmonic": 21, "four_phonon_percent_of_heat_carrying_phonons_scattering": 13, "tunnelling_percent_of_conductivity": 27}, "ground_state": {"method": "r²SCAN", "program": "dft", "energy_above_hull_meV_per_atom": 0, "magnetic_order": "none"}, "notes_on_the_results": {"notes": ["The conductivity would be 11% higher without four-phonon scattering, and unchanged in the relaxation-time approximation.", "Our own correction for the longest sound waves, which phono3py's mesh samples poorly, gives 12% of the conductivity.", "Tunnelling isn't calculated again for the mean values without four-phonon scattering, with one isotope of each element and in grains, but is held at 0.57 W/(m K).", "By the fitted force constants, the lowest optical mode at Γ is 94 cm⁻¹, moving the atoms mostly perpendicular to c, with 66% of its kinetic energy on Bi and 33% on F; and the lowest mode of the waves that double the cell, at q = (1/2, 0, 1/2), is 46 cm⁻¹, with 79% of its kinetic energy on Bi and 19% on F.", "At 300 K its phonons are strongly damped. Heat then also shifts their frequencies, which is left out, and can change the value by a third or more.", "A separate calculation of its harmonic spectrum, by frozen waves, found no imaginary mode at its own wavevectors.", "The remaining notes are on the crystal's structure and ground state.", "Learned potentials relaxed some other structures of this formula and put them higher, and DFT didn't calculate them, so one may still be lower."]}, "run_times": {"this_property": ["Drawing of randomly displaced supercells: 2 s on 4 vCPUs (Intel Xeon).", "r²SCAN single point, 98 runs: from 8 s (36 atoms, 4 k-points) to 47 s (60 atoms, 4 k-points) on 4 vCPUs, summing to 34 min.", "r²SCAN single point, 24 runs: from 7 s (60 atoms, 6 k-points) to 14 s (60 atoms, 12 k-points) on 16 vCPUs, summing to 4.0 min.", "r²SCAN DFPT permittivity and Born charges with their ground state (12 atoms, 75 k-points, further k-points of its own for the field's response): 8 s on 16 vCPUs (AMD EPYC).", "phono3py and FourPhonon, phonon Boltzmann transport with three-phonon scattering and randomly sampled four-phonon processes, after a fit of force constants to given forces (12 atoms, 810 three-phonon q-points): 3.2 min on 16 vCPUs (Intel Xeon).", "Together these used 4.2 vCPU-hours."]}}